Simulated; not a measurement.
{"formula": "Ag2MgSnS4", "space_group": "P-42m", "property": "phonon spectrum", "method": {"name": "harmonic phonons by finite displacements in r²SCAN", "program": "The DFT code for the forces and phonopy 4.13 for the interpolation, with our own scripts for the force constants and sums", "known_error": "In our tests of r²SCAN on insulators without moments, the highest optical frequency at Γ, without any longitudinal shift, was typically 1.3% from the measured one (91 crystals) and the entropy at 298 K 1.2% (62), with nine in ten within about 6 and 4%, but one soft polar mode was 30% too low."}, "notes": ["The force constants are from frozen waves at 6 distinct wavevectors, on a superlattice that is at least 11 Å across.", "The LO–TO splitting is from Born charges and ε∞ found by perturbation theory with r²SCAN.", "The optical frequencies at Γ are without the shift of the longitudinal modes.", "The sums over the modes are given whether or not the crystal survives to each temperature, and leave out anharmonicity and thermal expansion.", "An instability between the calculated wavevectors could be missed, as could a weak one to a uniform strain.", "The Debye temperature is that of a Debye spectrum with the same mean frequency, and can lie far from the usual one, which rests on the sound waves.", "The dispersion's lines are in the reciprocal axes of the conventional cell, and run from Γ up to the wave that doubles the primitive cell. A point with * is interpolated, which is least sure for the lowest branches, and can make a real mode imaginary. At ζ = 0 the longitudinal modes have their shift for that direction.", "The values leave out spin–orbit coupling.", "The remaining notes are on the crystal's structure and ground state.", "r²SCAN puts Cu's and Ag's filled d levels too high, so such a compound's gap is typically 0.6 to 1.1 eV too narrow, and can close."], "caution": "The crystal's structure or ground state is in some doubt; see the notes after the results.", "structure": {"cell": {"a": 5.65, "c": 5.98}, "sites": [["Ag", "2e", 0.5, 0, 0], ["Mg", "1b", 0.5, 0.5, 0.5], ["Sn", "1c", 0, 0, 0.5], ["S", "4n", 0.2471, 0.2471, 0.2653]], "relaxed_in": "r²SCAN", "starting_structure": "a calculated one, made by putting other elements into a structure from the Materials Project or the Crystallography Open Database and relaxing it with the learned potential PET-OMat"}, "values": {"has_imaginary_modes": false, "highest_frequency_cm-1": 370, "optical_frequencies_at_gamma_cm-1": [30, 48, 48, 50, 50, 95, 137, 178, 178, 197, 197, 239, 254, 275, 314, 314, 325, 325, 328, 328, 343], "highest_longitudinal_frequency_at_gamma_cm-1": 370, "frequencies_at_zone_boundary_cm-1": {"A": [27, 31, 38, 43, 43, 46, 54, 54, 110, 134, 174, 174, 189, 198, 253, 253, 281, 314, 320, 320, 326, 326, 326, 353], "M": [27, 37, 55, 56, 56, 60, 64, 64, 112, 155, 171, 171, 182, 207, 254, 254, 256, 308, 319, 319, 328, 328, 347, 360], "X": [28, 28, 46, 49, 50, 55, 86, 101, 105, 149, 153, 168, 219, 226, 231, 239, 256, 301, 308, 324, 325, 338, 354, 365], "R": [31, 33, 38, 41, 58, 64, 88, 97, 112, 137, 166, 168, 214, 215, 235, 236, 263, 293, 322, 324, 329, 343, 345, 350], "Z": [31, 31, 48, 56, 56, 61, 61, 90, 93, 136, 176, 176, 200, 200, 229, 262, 263, 313, 313, 319, 329, 329, 342, 370]}, "dispersion_cm-1": {"(ζ, 0, 0)": {"ζ = 0": [0, 0, 0, 30, 48, 48, 50, 50, 95, 137, 178, 178, 197, 211, 239, 254, 275, 314, 314, 325, 325, 328, 343, 370], "ζ = 1/8*": [15, 16, 28, 30, 49, 50, 54, 54, 97, 137, 176, 178, 199, 213, 238, 253, 272, 309, 313, 325, 329, 332, 342, 370], "ζ = 1/4*": [23, 28, 31, 44, 51, 52, 67, 71, 100, 138, 170, 176, 206, 218, 235, 249, 265, 305, 311, 325, 329, 339, 342, 369], "ζ = 3/8*": [26, 28, 40, 49, 51, 54, 81, 92, 104, 142, 161, 171, 213, 226, 230, 244, 258, 302, 309, 325, 326, 338, 350, 367], "ζ = 1/2": [28, 28, 46, 49, 50, 55, 86, 101, 105, 149, 153, 168, 219, 226, 231, 239, 256, 301, 308, 324, 325, 338, 354, 365]}, "(ζ, ζ, 0)": {"ζ = 0": [0, 0, 0, 30, 48, 48, 50, 50, 95, 137, 178, 178, 197, 211, 239, 254, 275, 314, 314, 325, 325, 328, 343, 370], "ζ = 1/8*": [16, 26, 30, 36, 50, 50, 52, 66, 98, 138, 174, 177, 197, 219, 236, 253, 269, 306, 315, 325, 328, 334, 340, 370], "ζ = 1/4*": [25, 31, 45, 49, 52, 54, 57, 90, 107, 144, 163, 174, 196, 224, 235, 253, 259, 302, 318, 324, 328, 332, 347, 366], "ζ = 3/8*": [27, 35, 51, 55, 56, 61, 61, 78, 111, 152, 165, 171, 189, 211, 249, 254, 256, 304, 319, 322, 328, 329, 350, 360], "ζ = 1/2": [27, 37, 55, 56, 56, 60, 64, 64, 112, 155, 171, 171, 182, 207, 254, 254, 256, 308, 319, 319, 328, 328, 347, 360]}, "(0, 0, ζ)": {"ζ = 0": [0, 0, 0, 30, 48, 48, 50, 50, 95, 142, 178, 178, 197, 197, 239, 254, 275, 314, 314, 325, 328, 328, 336, 366], "ζ = 1/8*": [14, 14, 29, 33, 49, 49, 51, 51, 96, 141, 177, 177, 198, 198, 237, 256, 273, 314, 314, 324, 328, 328, 337, 367], "ζ = 1/4*": [25, 25, 40, 52, 52, 55, 55, 55, 98, 139, 177, 177, 199, 199, 233, 259, 269, 313, 313, 322, 329, 329, 339, 368], "ζ = 3/8*": [30, 30, 45, 54, 54, 59, 59, 76, 98, 137, 176, 176, 200, 200, 230, 261, 265, 313, 313, 320, 329, 329, 341, 370], "ζ = 1/2": [31, 31, 48, 56, 56, 61, 61, 90, 93, 136, 176, 176, 200, 200, 229, 262, 263, 313, 313, 319, 329, 329, 342, 370]}}, "density_of_states": {"bin_width_cm-1": 20, "percent_of_modes": [0, 11, 14, 5, 4, 4, 2, 2, 8, 2, 5, 4, 6, 3, 1, 7, 13, 7, 2]}, "mean_frequency_cm-1": 186, "mean_frequency_by_element_cm-1": {"Ag": 66, "Mg": 249, "Sn": 141, "S": 242}, "debye_temperature_of_the_mean_frequency_K": 357, "widest_gap_cm-1": 22, "branch_groups": [{"branches": 9, "range_cm-1": [0, 112], "kinetic_energy_percent": {"Ag": 58, "Sn": 23, "S": 16}}, {"branches": 8, "range_cm-1": [134, 281], "kinetic_energy_percent": {"S": 74, "Mg": 12}}, {"branches": 7, "range_cm-1": [293, 370], "kinetic_energy_percent": {"S": 66, "Mg": 24}}], "zero_point_energy_meV_per_atom": 34.7, "vibrational_free_energy_meV_per_atom": {"50 K": 33, "100 K": 28, "200 K": 6, "298 K": -26, "600 K": -167, "1000 K": -412}, "vibrational_entropy_J_per_K_mol_atoms": {"50 K": 6.9, "100 K": 14.7, "200 K": 27.0, "298 K": 35.8, "600 K": 52.4, "1000 K": 64.9}, "isochoric_heat_capacity_J_per_K_mol_atoms": {"50 K": 8.4, "100 K": 14.5, "200 K": 20.8, "298 K": 22.8, "600 K": 24.4, "1000 K": 24.7}, "isochoric_specific_heat_at_298_K_J_per_g_K": 0.375, "mean_on_site_force_constant_N_per_m": {"Ag": 45, "Mg": 103, "Sn": 217, "S": 126}, "rms_displacement_along_one_axis_at_298_K_Å": {"Ag": 0.191, "Mg": 0.13, "Sn": 0.11, "S": 0.13}, "rms_displacement_along_one_axis_at_0_K_Å": {"Ag": 0.058, "Mg": 0.062, "Sn": 0.04, "S": 0.056}, "rms_displacement_by_axis_at_298_K_Å": {"Ag": {"c": 0.169, "perpendicular to c": 0.201}, "Mg": {"c": 0.14, "perpendicular to c": 0.124}, "Sn": {"c": 0.111, "perpendicular to c": 0.109}, "S": {"c": 0.123, "perpendicular to c": 0.133}}}, "ground_state": {"method": "r²SCAN", "program": "dft", "energy_above_hull_meV_per_atom": 22, "magnetic_order": "none"}, "notes_on_the_results": {"notes": ["The zone's boundary is listed only where a wave doubles the cell. The softest mode there has 88% of its kinetic energy on Ag and 12% on S, and moves the atoms mostly perpendicular to c. Ag moves furthest.", "The remaining notes are on the crystal's structure and ground state.", "Another structure of this formula, one from Alexandria in space group I-4, lies 17 meV per atom below the crystal."]}, "run_times": {"this_property": ["r²SCAN single point (8 atoms, 288 k-points): 24 s on 4 vCPUs (AMD EPYC).", "r²SCAN single point, 35 runs: from 14 s (8 atoms, 288 k-points) to 33 s (16 atoms, 144 k-points) on 16 vCPUs (AMD EPYC), summing to 13 min.", "r²SCAN DFPT permittivity and Born charges with their ground state (8 atoms, 128 k-points, further k-points of its own for the field's response): 18 s on 16 vCPUs (AMD EPYC).", "phonopy, phonon spectrum and thermal properties from given force constants (8 atoms): 2 s on 4 vCPUs (AMD EPYC).", "phonopy, phonon density of states from given force constants (8 atoms): 2 s on 4 vCPUs (AMD EPYC).", "phonopy, phonon dispersion from given force constants (8 atoms): 2 s on 4 vCPUs (AMD EPYC).", "Together these used 3.7 vCPU-hours."]}}